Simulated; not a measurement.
{"formula": "YPtP", "space_group": "P-6m2", "property": "vacancy", "of": {"defect": "Pt vacancy", "charge": 0}, "method": {"name": "r²SCAN supercell, relaxed in a fixed cell", "program": "dft", "known_error": "In 25 pure metals the vacancy's energy was 0.3 eV from the measured one on average and up to 1.1 eV off; no alloy or metallic compound was checked, and of magnetic compounds only two oxides, whose O vacancies were 0.3 and 0.9 eV too high."}, "notes": ["It is in a supercell of 48 atoms that repeats every 10.6 Å.", "In the compound the chemical potential of Pt is at most its element's, and wherever it is lower, the vacancy costs less by as much.", "The values leave out spin–orbit coupling."], "structure": {"cell": {"a": 4.101, "c": 3.92}, "sites": [["Y", "1a", 0, 0, 0], ["Pt", "1d", "1/3", "2/3", 0.5], ["P", "1f", "2/3", "1/3", 0.5]], "relaxed_in": "r²SCAN", "starting_structure": "a calculated one from the Materials Project"}, "values": {"formation_energy_with_its_atom_put_in_its_element_eV": 1.88, "the_same_with_no_atom_moved_eV": 2.01, "element_as": "fcc Pt (space group Fm-3m)", "change_of_net_moment_muB": 0.0}, "ground_state": {"method": "r²SCAN", "program": "dft", "energy_above_hull_meV_per_atom": 0, "magnetic_order": "none"}, "notes_on_the_results": {"notes": ["Relaxing moves the nearest atoms: 3 P by 0.07 Å inwards.", "A learned potential (PET-OMat) gave DFT its first guess, and found no other low minimum by pushing the atoms around this vacancy."]}, "run_times": {"this_property": ["The learned potential PET-OMat, relaxations of a supercell with a vacancy (47 atoms, 1 defect position): 20 s on 16 vCPUs (Intel Xeon).", "r²SCAN relaxation in a fixed cell, 2 runs (16 k-points, 4 steps): 14 s (47 atoms) and 27 s (48 atoms) on 16 vCPUs (AMD EPYC).", "r²SCAN single point, 3 runs (47 atoms): from 34 s (16 k-points, spin-polarised) to 98 s (192 k-points) on 16 vCPUs (AMD EPYC), summing to 2.8 min.", "r²SCAN single point, 3 runs: from 6 s (3 atoms, 256 k-points) to 41 s (47 atoms, 16 k-points) on 4 vCPUs (AMD EPYC), summing to 62 s.", "Together these used 65 vCPU-minutes.", "Its runs, timed or not, include those on the perfect crystal, but not any shared ones behind its element's energy."]}}